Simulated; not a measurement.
{"formula": "ThAs2", "space_group": "P4/nmm", "property": "surface energy and work function", "of": {"face": "(1 0 0)", "termination": "half a plane of ThAs2, with ThAs2 at 2.05 Å beneath it as cut"}, "method": {"name": "r²SCAN on a slab", "program": "dft"}, "notes": ["The cut leaves half of one plane on each side, and a face that ends in a whole plane can have very different values.", "The cut breaks 19.8 Th–As (2.99 to 3.18 Å) and 5.7 As–As (2.90 Å) bonds per nm², for the two new faces together.", "The slab is bare and stoichiometric. A learned potential (PET-OMat) chose its cut and starting positions, from which r²SCAN relaxed it.", "The values leave out spin–orbit coupling.", "The remaining notes are on the crystal's structure and ground state.", "A real form can lie above another if it is made at high pressure or temperature. DFT can also misrank two forms, as r²SCAN puts rutile above anatase, and hcp Co above bcc."], "caution": "Some of these results are doubtful; see the notes after them.", "structure": {"origin_choice": 2, "cell": {"a": 4.107, "c": 8.612}, "sites": [["Th", "2c", 0.25, 0.25, 0.282], ["As", "2a", 0.75, 0.25, 0], ["As", "2c", 0.25, 0.25, 0.637]], "relaxed_in": "r²SCAN", "starting_structure": "a measured one from the Crystallography Open Database", "slab": {"atoms": 48, "thickness_A": 16.4, "surface_cell": {"a": 8.21, "b": 8.61, "gamma": 90.0}}}, "values": {"surface_energy_J_per_m2": null, "work_function_eV": null}, "ground_state": {"method": "r²SCAN", "program": "dft", "energy_above_hull_meV_per_atom": 14, "magnetic_order": "none"}, "notes_on_the_results": {"notes": ["More than 3.5 Å below the face, neighbouring atoms move 0.5 Å against each other as the slab relaxes, so it may no longer be a piece of this crystal. So its figures are unreliable, and none is given as a value.", "The remaining notes are on the crystal's structure and ground state.", "The crystal lies 14 meV per atom above another structure of this formula, one built by analogy with a form of ThP₂, in space group Pnma."], "on_the_method": {"known_error": "None applies, since it gives no value."}}, "run_times": {"this_property": ["The learned potential PET-OMat, first guess at the structure, which DFT may not use (6 atoms): 8 s on 4 vCPUs (AMD EPYC).", "The learned potential PET-OMat, screening and relaxations of candidate slabs, 3 runs (at most 112 atoms): from 38 s (1 face) to 1.7 min (12 faces) on 16 vCPUs, summing to 3.0 min.", "r²SCAN relaxation in a fixed cell, 4 runs (cell with vacuum): from 8 s (12 atoms, 81 k-points, 4 steps) to 5.0 min (48 atoms, 25 k-points, 6 steps) on 16 vCPUs, summing to 7.6 min.", "r²SCAN single point, 4 runs: from 21 s (6 atoms, 1,568 k-points) to 82 s (6 atoms, 1,512 k-points) on 4 vCPUs, summing to 3.5 min.", "r²SCAN single point, 4 runs: from 14 s (12 atoms, 784 k-points) to 2.2 min (48 atoms, 49 k-points, cell with vacuum) on 16 vCPUs (AMD EPYC), summing to 3.5 min.", "Together these used 4.0 vCPU-hours.", "These runs were for 4 cuts of its faces together."]}}